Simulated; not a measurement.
{"material": "amorphous Ge₀.₆Si₀.₄O₂ on InGaP₂", "family": "amorphous insulators on silicon, germanium and other cubic channels", "design": {"channel": "InGaP2", "host": "Ge", "guest": "Si", "share": 0.4, "nitrogen": 0}, "what": "one cell of amorphous Ge₀.₆Si₀.₄O₂", "formula": "Ge23O76Si15", "method": "Quenched from the melt with the learned potential PET-MAD, which also gave the vibrations, and relaxed with its cell in r²SCAN (our DFT code). The gap with vibrations is from one snapshot, so its difference from the gap at rest is noisy. A gap is at Γ. It passes over one filled level for every 20 anions, and up to as many empty ones that are spread over fewer than ten atoms. The optical permittivity is from r²SCAN in VASP.", "check_against_measurements": {"summary": "This method failed its check, against internal photoemission from one group on 12 channels and photoemission from seven groups on silicon. Between channels, a change in the insulator's conduction edge over the channel's valence edge was 0.68 eV off (root mean square), where 0.5 was allowed and predicting no change gives 0.70. A change of insulator was 0.69 eV off for electrons, against 0.64, and 0.87 for holes, against 0.92. Without silica, both were about twice as far off as predicting no change. Against internal photoemission, the conduction edges of insulators other than silica lay 0.5 eV too low on silicon, on average, and 0.5 eV too high on germanium. Barriers for holes were 0.7 eV too high on average, and Al₂O₃'s and HfO₂'s on silicon 0.9 to 2.3 eV too high. Nine of the alloy channels weren't compared, SiGe among them. The channel's gap, which the barrier for electrons subtracts, is unchecked, as are the density, the permittivity and the bonds.", "properties": {}}, "caveats": ["By our own rule, a cell is partly crystallised if its cations' strongest Bragg peak is over half a perfect crystal's. Glassy ones have 0.15 to 0.4 of it, and some lie between.", "The hybrid's gaps of these glasses can miss those of real films by about 2 eV either way. Silica's is 9.9 eV against a measured 8.9 (Afanas'ev and Stesmans, 2000)."], "quench_ps": 13.8, "partly_crystallised": false, "density_g_cm3": 3.093, "optical_permittivity_zz": 2.388, "gap_ev": {"r2scan": 3.818, "hse06": 5.024, "dielectric_dependent_pbe0": 7.605, "dielectric_dependent_pbe0_with_vibrations": 7.312}, "cations": {"Ge": {"anions_around": 4.043, "median_bond_angstrom": 1.741}, "Si": {"anions_around": 4.0, "median_bond_angstrom": 1.621}}, "largest_force_left_ev_angstrom": 0.049, "structure_from_learned_potential": {"lattice_angstrom": [[12.106, 0.0, 0.0], [0.0, 12.106, 0.0], [0.0, 0.0, 12.106]], "sites_fractional": [["O", 0.038, 0.5881, 0.4831], ["O", 0.0568, 0.911, 0.9104], ["O", 0.359, 0.1879, 0.7649], ["O", 0.4591, 0.7966, 0.6521], ["Ge", 0.4677, 0.2777, 0.6954], ["Ge", 0.4698, 0.782, 0.5106], ["Ge", 0.5328, 0.5141, 0.786], ["Ge", 0.8938, 0.657, 0.2452], ["O", 0.7864, 0.8808, 0.4124], ["O", 0.1832, 0.4222, 0.5397], ["O", 0.4295, 0.982, 0.8091], ["Si", 0.1493, 0.7194, 0.1656], ["O", 0.495, 0.0692, 0.2128], ["O", 0.5245, 0.6505, 0.5038], ["O", 0.9504, 0.3352, 0.8047], ["Si", 0.065, 0.777, 0.9319], ["Ge", 0.5875, 0.5747, 0.4006], ["O", 0.3517, 0.4257, 0.1885], ["O", 0.3617, 0.3355, 0.6101], ["Ge", 0.0639, 0.2443, 0.8053], ["O", 0.1247, 0.2723, 0.9337], ["Ge", 0.1083, 0.4106, 0.9765], ["O", 0.7965, 0.7393, 0.1786], ["Ge", 0.868, 0.4649, 0.0927], ["O", 0.7401, 0.1246, 0.1411], ["O", 0.5913, 0.3231, 0.6138], ["Ge", 0.8408, 0.058, 0.6589], ["O", 0.7632, 0.7486, 0.8473], ["O", 0.0082, 0.4343, 0.0772], ["O", 0.1434, 0.8534, 0.628], ["O", 0.8448, 0.9508, 0.7745], ["O", 0.8353, 0.6079, 0.585], ["O", 0.0859, 0.7285, 0.8087], ["Ge", 0.8655, 0.0479, 0.1237], ["O", 0.3956, 0.8661, 0.2075], ["O", 0.9345, 0.1772, 0.1377], ["O", 0.0746, 0.4979, 0.8668], ["O", 0.5644, 0.8852, 0.4696], ["O", 0.8773, 0.0963, 0.3696], ["Si", 0.5123, 0.9106, 0.8856], ["Si", 0.5221, 0.1553, 0.3109], ["Si", 0.412, 0.7336, 0.7607], ["O", 0.6302, 0.8737, 0.2034], ["O", 0.7979, 0.5639, 0.014], ["O", 0.6394, 0.1248, 0.3696], ["O", 0.4932, 0.3774, 0.8015], ["O", 0.7959, 0.3416, 0.0743], ["O", 0.6306, 0.6712, 0.3027], ["Si", 0.9744, 0.466, 0.7822], ["O", 0.5079, 0.9465, 0.0136], ["Si", 0.1709, 0.7436, 0.7056], ["Ge", 0.7254, 0.2762, 0.632], ["O", 0.5289, 0.2751, 0.2524], ["O", 0.2343, 0.4578, 0.0169], ["O", 0.7946, 0.1785, 0.7206], ["O", 0.8587, 0.0019, 0.9877], ["O", 0.6303, 0.5657, 0.6921], ["Si", 0.303, 0.5227, 0.1094], ["Ge", 0.5437, 0.574, 0.0427], ["O", 0.2275, 0.6112, 0.1754], ["Si", 0.7343, 0.8561, 0.7772], ["Ge", 0.4879, 0.4093, 0.2306], ["O", 0.1494, 0.7588, 0.0344], ["Ge", 0.7667, 0.1882, 0.3843], ["O", 0.8745, 0.5513, 0.805], ["O", 0.5939, 0.5517, 0.9116], ["O", 0.2845, 0.7697, 0.7674], ["Si", 0.9257, 0.6597, 0.5045], ["O", 0.4311, 0.1551, 0.4079], ["O", 0.6011, 0.6983, 0.0861], ["O", 0.265, 0.9982, 0.3814], ["Si", 0.4169, 0.0775, 0.7163], ["Ge", 0.9503, 0.9988, 0.8796], ["O", 0.73, 0.0342, 0.5702], ["O", 0.9053, 0.9401, 0.21], ["Ge", 0.8453, 0.6468, 0.9067], ["O", 0.0241, 0.9146, 0.4111], ["O", 0.4772, 0.7823, 0.8676], ["O", 0.0193, 0.4814, 0.6606], ["O", 0.0241, 0.6877, 0.1974], ["Ge", 0.0255, 0.8909, 0.5544], ["Ge", 0.3032, 0.8725, 0.3189], ["Si", 0.2327, 0.3052, 0.5912], ["Ge", 0.7293, 0.5146, 0.6026], ["Ge", 0.6959, 0.9025, 0.5226], ["Ge", 0.3206, 0.0943, 0.4768], ["O", 0.9464, 0.7737, 0.5741], ["O", 0.1799, 0.6296, 0.6357], ["O", 0.533, 0.1379, 0.682], ["O", 0.9665, 0.017, 0.6022], ["Ge", 0.8966, 0.9558, 0.3547], ["O", 0.7953, 0.2483, 0.5086], ["O", 0.6378, 0.9246, 0.8361], ["Si", 0.8132, 0.2401, 0.1583], ["O", 0.8788, 0.6858, 0.3835], ["O", 0.6895, 0.4958, 0.4637], ["O", 0.3571, 0.0292, 0.6022], ["O", 0.1486, 0.2697, 0.693], ["O", 0.7912, 0.4008, 0.6652], ["Ge", 0.5095, 0.9387, 0.1573], ["O", 0.7153, 0.8282, 0.6477], ["O", 0.2257, 0.2008, 0.5039], ["O", 0.7906, 0.2864, 0.2814], ["O", 0.5795, 0.466, 0.1334], ["Si", 0.6637, 0.7432, 0.1953], ["O", 0.4196, 0.6006, 0.7603], ["O", 0.3516, 0.7899, 0.4288], ["Si", 0.1116, 0.5279, 0.5784], ["O", 0.948, 0.7254, 0.9692], ["O", 0.4893, 0.4841, 0.3525], ["O", 0.1888, 0.8132, 0.2534], ["O", 0.4008, 0.5905, 0.0479], ["O", 0.8615, 0.5175, 0.2266], ["O", 0.0018, 0.111, 0.8078]]}, "structure_after_r2scan": {"lattice_angstrom": [[12.179, 0.135, -0.032], [0.135, 12.075, 0.103], [-0.032, 0.103, 12.077]], "sites_fractional": [["O", 0.0339, 0.5883, 0.4804], ["O", 0.0545, 0.9082, 0.9046], ["O", 0.3575, 0.1888, 0.7677], ["O", 0.4629, 0.7931, 0.6553], ["Ge", 0.4661, 0.2751, 0.6965], ["Ge", 0.469, 0.7858, 0.5132], ["Ge", 0.5364, 0.5096, 0.7843], ["Ge", 0.9021, 0.6626, 0.239], ["O", 0.7799, 0.8795, 0.4229], ["O", 0.1807, 0.4229, 0.5395], ["O", 0.4237, 0.9795, 0.8096], ["Si", 0.1563, 0.7202, 0.1621], ["O", 0.5016, 0.0738, 0.2107], ["O", 0.5316, 0.6581, 0.4957], ["O", 0.9485, 0.3374, 0.8024], ["Si", 0.0674, 0.7744, 0.9289], ["Ge", 0.5866, 0.5788, 0.3914], ["O", 0.3544, 0.4195, 0.1764], ["O", 0.3599, 0.3327, 0.6087], ["Ge", 0.0632, 0.2462, 0.8048], ["O", 0.1281, 0.2762, 0.9305], ["Ge", 0.1103, 0.4129, 0.9766], ["O", 0.8012, 0.7374, 0.165], ["Ge", 0.8797, 0.4639, 0.0985], ["O", 0.7417, 0.1275, 0.1413], ["O", 0.5902, 0.321, 0.6174], ["Ge", 0.8358, 0.0587, 0.6615], ["O", 0.7633, 0.7536, 0.8579], ["O", 0.0192, 0.4287, 0.0862], ["O", 0.1421, 0.8519, 0.6277], ["O", 0.8383, 0.9551, 0.7816], ["O", 0.822, 0.6121, 0.5626], ["O", 0.0894, 0.725, 0.8072], ["Ge", 0.8642, 0.0442, 0.129], ["O", 0.4049, 0.8682, 0.2217], ["O", 0.9367, 0.1692, 0.1452], ["O", 0.0601, 0.502, 0.8724], ["O", 0.5578, 0.8939, 0.4761], ["O", 0.8738, 0.091, 0.3752], ["Si", 0.5066, 0.9091, 0.8892], ["Si", 0.5229, 0.154, 0.3145], ["Si", 0.4136, 0.7312, 0.7636], ["O", 0.6339, 0.872, 0.1952], ["O", 0.8081, 0.5583, 0.0122], ["O", 0.6401, 0.122, 0.3734], ["O", 0.4926, 0.3746, 0.8013], ["O", 0.8077, 0.343, 0.0788], ["O", 0.6467, 0.6702, 0.2983], ["Si", 0.9682, 0.4691, 0.7806], ["O", 0.4959, 0.9456, 0.0165], ["Si", 0.1727, 0.7407, 0.7043], ["Ge", 0.7256, 0.2788, 0.633], ["O", 0.5293, 0.2792, 0.2665], ["O", 0.2351, 0.4675, 0.0058], ["O", 0.7933, 0.18, 0.7244], ["O", 0.8627, 0.9988, 0.9934], ["O", 0.6274, 0.5646, 0.6871], ["Si", 0.3074, 0.5229, 0.1006], ["Ge", 0.5495, 0.5696, 0.0385], ["O", 0.2366, 0.6117, 0.1718], ["Si", 0.7303, 0.8604, 0.7856], ["Ge", 0.488, 0.4106, 0.2269], ["O", 0.1544, 0.76, 0.0304], ["Ge", 0.7652, 0.186, 0.3878], ["O", 0.8685, 0.5586, 0.7957], ["O", 0.6013, 0.5439, 0.9087], ["O", 0.2858, 0.7661, 0.7649], ["Si", 0.9229, 0.6641, 0.4982], ["O", 0.4308, 0.1454, 0.4088], ["O", 0.6037, 0.6936, 0.082], ["O", 0.2602, 0.0004, 0.3802], ["Si", 0.4112, 0.0769, 0.7167], ["Ge", 0.9486, 0.0006, 0.8816], ["O", 0.7245, 0.0382, 0.5747], ["O", 0.8969, 0.933, 0.2171], ["Ge", 0.8493, 0.6465, 0.9064], ["O", 0.0194, 0.9119, 0.4162], ["O", 0.4761, 0.7802, 0.871], ["O", 0.0183, 0.485, 0.661], ["O", 0.0324, 0.6888, 0.1925], ["Ge", 0.0207, 0.8872, 0.5594], ["Ge", 0.302, 0.874, 0.3218], ["Si", 0.2313, 0.3046, 0.5901], ["Ge", 0.7239, 0.5158, 0.5938], ["Ge", 0.6889, 0.9071, 0.53], ["Ge", 0.3168, 0.0933, 0.476], ["O", 0.9447, 0.7688, 0.5795], ["O", 0.1792, 0.6284, 0.6327], ["O", 0.5261, 0.1335, 0.6788], ["O", 0.9614, 0.0123, 0.6101], ["Ge", 0.8895, 0.9496, 0.3614], ["O", 0.7947, 0.2451, 0.5115], ["O", 0.6322, 0.9265, 0.8446], ["Si", 0.8179, 0.2383, 0.1623], ["O", 0.8914, 0.7052, 0.374], ["O", 0.6766, 0.4866, 0.4593], ["O", 0.3496, 0.0292, 0.6043], ["O", 0.1471, 0.2668, 0.6911], ["O", 0.791, 0.4036, 0.6589], ["Ge", 0.5107, 0.9411, 0.1599], ["O", 0.7115, 0.8325, 0.6564], ["O", 0.2248, 0.2037, 0.5003], ["O", 0.7912, 0.2844, 0.2843], ["O", 0.5837, 0.4592, 0.1302], ["Si", 0.67, 0.7413, 0.1867], ["O", 0.4218, 0.5981, 0.7647], ["O", 0.3471, 0.7933, 0.4371], ["Si", 0.1091, 0.5294, 0.5771], ["O", 0.9541, 0.7199, 0.9675], ["O", 0.4817, 0.5042, 0.3347], ["O", 0.1947, 0.8141, 0.2488], ["O", 0.4069, 0.5877, 0.0412], ["O", 0.8737, 0.5215, 0.2301], ["O", 0.0015, 0.1142, 0.8134]]}, "run_times": ["r²SCAN and HSE06 on the channel's crystal in our DFT code (8 atoms): 85 s on 16 vCPUs (Intel Xeon).", "melt, quench and vibrations of the glass with PET-MAD, 6 runs (114 atoms): 2,387 to 2,602 s each on 4 vCPUs (AMD EPYC).", "r²SCAN relaxation of the glass in our DFT code, 6 runs (114 atoms): 89 to 183 s each on 16 vCPUs (AMD EPYC).", "levels of the glass in our DFT code, once with HSE06 and twice with dielectric-dependent PBE0, 6 runs (114 atoms): 333 to 648 s each on 16 vCPUs (AMD EPYC, Intel Xeon).", "melt and quench of the insulator on the channel with PET-MAD, 10 runs (250 atoms): 552 to 1,402 s each on 16 vCPUs (AMD EPYC, Intel Xeon).", "r²SCAN relaxation of the stack in our DFT code, 10 runs (250 atoms): 183 to 665 s each on 16 vCPUs (AMD EPYC, Intel Xeon)."]}